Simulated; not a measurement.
{"formula": "YMnBr", "space_group": "P-3m1", "property": "magnetic ground state among collinear orders", "method": {"name": "r²SCAN+rVV10", "program": "dft", "known_error": "On oxides and halides that come out as metals without a U in our tests, it told rightly whether a magnet has a net moment or is an antiferromagnet in 25 of 44, and gave moments to 32 of 38 that have no magnetic order. Its competing phases and elements may have used any of our builds. Put on one zero, their energies agreed within 0.13 meV per atom in nine of ten, but about one magnetic run in fifty ended in another state."}, "notes": ["The moments are spins alone, and a site's is that within a sphere whose radius is about 0.4 of its atom's shortest bond.", "Plain r²SCAN's moments in the antiferromagnetic metals that we tested were about right where the measured ones are large, but 1 to 2 μB too high where those are about 2 μB or less. Plain r²SCAN also gives moments, small or large, to many metals that have no magnetic order.", "Without a U, r²SCAN+rVV10 can turn an insulating oxide or halide with moments into a metal."], "caution": "Some of these results are doubtful; see the notes after them.", "values": {"magnetic_order": "antiferromagnetic", "kind_of_order_is_decided_in_this_method": true, "net_moment_μB_per_formula_unit": 0.0, "site_moments_μB": {"Y": [0.12, -0.12], "Mn": [2.91, -2.91]}, "list_of_orders": [{"order": "the ground state's order (spins opposed in all of the Mn–Mn pairs at 2.28 Å and all at 11.20 Å)", "energy_meV_per_magnetic_atom": -666}, {"order": "spins opposed in all of the Mn–Mn pairs at 2.28 Å and none at 11.20 Å", "energy_meV_per_magnetic_atom": -666}, {"order": "spins opposed in 2/3 of the Mn–Mn pairs at 2.28 Å and 2/3 at 11.20 Å", "energy_meV_per_magnetic_atom": -404}, {"order": "spins opposed in 1/3 of the Mn–Mn pairs at 2.28 Å and 2/3 at 11.20 Å", "energy_meV_per_magnetic_atom": -187}, {"order": "parallel spins", "energy_meV_per_magnetic_atom": 0}]}, "structure": {"cell": {"a": 3.936, "c": 11.2}, "sites": [["Y", "2c", 0, 0, 0.1954], ["Mn", "2d", "1/3", "2/3", 0.0104], ["Br", "2d", "1/3", "2/3", 0.6401]], "relaxed_in": "r²SCAN+rVV10", "starting_structure": "a calculated one from the Open Quantum Materials Database"}, "ground_state": {"method": "r²SCAN+rVV10", "program": "dft", "energy_above_hull_meV_per_atom": 27}, "notes_on_the_results": {"notes": ["By their coarse meshes of k-points, the list's energies can be several meV off.", "Spins are opposed in all of the Mn–Mn pairs at 2.28 Å. The spins form alternating (011) layers, 1.2 to 2.1 Å apart.", "This is the lowest state found from 21 collinear starts. The list's distances and energies, per Mn, are from rougher runs with fewer k-points, on one structure close to the final one. With the two compared states relaxed and with the full k-points, this state lies 527 meV per Mn below parallel spins. The list leaves out further states, from −0.1 up."]}}